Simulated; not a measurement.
{"formula": "YbAtF", "space_group": "P4/nmm", "property": "band gap", "method": {"name": "HSE06, without phonons or spin–orbit coupling, but for the values that name the coupling", "program": "dft", "known_error": "In our tests on two compounds of divalent ytterbium, HSE06's gap without spin–orbit coupling was 0.3 and 0.85 eV narrower than the measured one."}, "notes": ["HSE06's band edges were sought on its k-mesh, at points where the ground state's bands lie at or near their edges, and where its own levels pointed to a narrower gap. So a place that symmetry doesn't fix is usually taken from those bands, and is only rough.", "The change that spin–orbit coupling makes to the gap is from HSE06 made self-consistent with it.", "HSE06 puts ytterbium's filled 4f levels too high, so a gap that starts from them is too narrow, and far too narrow with the coupling.", "Coordinates of k are in the reciprocal axes of the conventional cell.", "The remaining notes are on the crystal's structure and ground state.", "Nearly all the compounds of At from which the hull is built are copies of like elements' compounds, so a missing competing phase is likelier than usual.", "r²SCAN puts ytterbium's filled 4f states too high, so the real gap may be much wider than r²SCAN's."], "caution": "The crystal's structure or ground state is in some doubt; see the notes after the results.", "structure": {"origin_choice": 2, "cell": {"a": 4.045, "c": 9.276}, "sites": [["Yb", "2c", 0.25, 0.25, 0.1385], ["At", "2c", 0.25, 0.25, 0.6772], ["F", "2a", 0.75, 0.25, 0]], "relaxed_in": "r²SCAN+rVV10", "starting_structure": "a guess, made by putting other elements into another crystal's structure, with its cell estimated from like compounds, by learned potentials and a fit to DFT's volumes"}, "values": {"band_gap_eV": 2.63, "gap_type": "indirect", "valence_top_at": "near k = (0.4, 0.01, 0.5)", "conduction_bottom_at": "Γ", "least_direct_gap_eV": 2.66, "least_direct_gap_at": "Γ", "band_gap_with_spin_orbit_eV": 2.01, "gap_type_with_spin_orbit": "indirect, but nearly direct", "least_direct_gap_with_spin_orbit_eV": 2.03}, "ground_state": {"method": "r²SCAN+rVV10", "program": "dft", "energy_above_hull_meV_per_atom": 0, "band_gap_eV": 0.49, "band_gap_with_spin_orbit_eV": 0.0, "magnetic_order": "none"}, "notes_on_the_results": {"notes": ["The remaining notes are on the crystal's structure and ground state.", "One compound that might be among its lowest competing phases, Yb₆At₁₃ (structure by analogy, space group P-1, with 38 atoms in its primitive cell), went uncalculated, so the energy above the hull may be too low.", "r²SCAN binds trivalent Yb too weakly, by about 0.6 eV for each Yb atom beyond its usual error, and divalent YbCl₂ by 0.4, in our tests against measurement. Spin–orbit coupling, left out unless a result names it, is strong in At. In our r²SCAN tests it raised four astatides' formation energies by 0.2 eV per At atom, lowered KAtF₄'s by as much, and narrowed the astatides' gaps by up to 0.9 eV.", "Spin–orbit coupling takes the ground state's density of states at the Fermi level from 0.00 to 1.47 per eV per atom."]}, "run_times": {"this_property": ["HSE06 single point with band energies (6 atoms, 147 k-points, bands at 6 k-points): 1.9 min on 16 vCPUs (Intel Xeon).", "HSE06+SOC single point with band energies (6 atoms, 147 k-points, bands at 2 k-points): 3.7 min on 32 vCPUs (Intel Xeon).", "Together these used 2.5 vCPU-hours."]}}